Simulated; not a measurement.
{"formula": "Mg2SnSiP4", "space_group": "I-4", "property": "point defect", "of": {"defect": "Mg on Sn's site"}, "method": {"name": "r²SCAN supercell at one k-point, searched from several starting structures in PBEsol, corrected for its size, and set against HSE06's band edges", "program": "VASP 6.6.1, with our DFT code for the band edges and the permittivity, and pydefect 0.10.1 for the correction", "known_error": "This sort of defect wasn't checked systematically, but donors' levels deeper than 0.1 eV were 0.4 eV from measured ones on average, and anion vacancies' 0.6 eV, and localised holes were up to 0.8 eV too deep; formation energies were 0.5 eV off for Schottky and Frenkel pairs, nearly all in halides, and a like calculation of neutral oxygen vacancies was 0.8 eV off."}, "notes": ["Charges from 0 to −2 were calculated, in a supercell of 48 atoms whose images lie 10.7 Å apart. There, at one mean-value k-point, away from Γ, VASP relaxed six defect structures with PBEsol, and then, with r²SCAN, the best at each charge that the defect held. A relaxation stops, often at its first step in the second functional, once it is predicted to gain under 4 meV more in the first or 8 meV in the second, and that gain is counted. One that runs out of steps may have up to 50 meV left. The size correction (after Kumagai and Oba) uses a static permittivity of 10.3 to 10.9 by axis.", "Only the nearest neighbours are listed, so longer bonds may be left out.", "The remaining notes are on the crystal's structure and ground state.", "The gap in r²SCAN is typically 20 to 30% too narrow, by our tests."], "caution": "Some of these results are doubtful; see the notes after them.", "values": {"host_band_gap_eV": 2.34, "stable_charges": [0, -1, -2], "further_charges_may_be_stable": true, "transition_levels": [{"charges": "0/-1", "above_valence_band_eV": null, "below_conduction_band_eV": null}, {"charges": "-1/-2", "above_valence_band_eV": 0.92, "below_conduction_band_eV": 1.42, "kind": "hole localised at the defect"}], "formation_energy_with_fermi_level_at_valence_band_top_eV": {"0": null, "-1": 3.11, "-2": 4.03}, "formation_energy_with_fermi_level_in_mid_gap_eV": 1.69, "growth_for_these_energies": {"favours_the_defect": "most", "chemical_potentials_from_elements_at_0_K_eV": {"Mg": -1.25, "Sn": -0.04}, "in_equilibrium_with": ["solid MgSiP₂ from the Materials Project", "solid Mg₃P₂ from the Materials Project", "solid MgP₄ from the Materials Project"]}, "opposite_growth": {"chemical_potentials_from_elements_at_0_K_eV": {"Mg": -1.32, "Sn": 0.0}, "in_equilibrium_with": ["elemental Sn", "solid MgSiP₂ from the Materials Project", "solid MgP₄ from the Materials Project"], "adds_to_formation_energy_eV": 0.11}, "unpaired_electrons": {"-1": 1, "-2": 0}}, "structure": {"cell": {"a": 5.8, "c": 10.888}, "sites": [["Mg", "2a", 0, 0, 0], ["Mg", "2c", 0, 0.5, 0.25], ["Sn", "2b", 0, 0, 0.5], ["Si", "2d", 0, 0.5, 0.75], ["P", "8g", 0.2287, 0.273, 0.8661]], "relaxed_in": "r²SCAN", "starting_structure": "a calculated one from the Open Quantum Materials Database"}, "ground_state": {"method": "r²SCAN", "program": "our DFT code", "energy_above_hull_meV_per_atom": 4, "magnetic_order": "none"}, "notes_on_the_results": {"notes": ["Aligned by the mean electrostatic potential, HSE06's valence-band top lies 0.29 eV below r²SCAN's, and its conduction-band bottom 0.08 eV above r²SCAN's, whose gap is 1.97 eV with the supercell's settings. These values leave out spin–orbit coupling, which hardly changes the ground state's gap. Unless it is said below, a deep level stays put while those edges move, so its depth changes by that edge's shift.", "The level (0/−1) isn't given: a further hole may well be held like the one before it, but this method can't show how deeply. At the level (−1/−2) the hole is localised on a single P (one with 3 Mg and 1 Si neighbours). Its energy is taken from the orbital that it empties, in the distorted cell with that orbital filled, since r²SCAN would spread it out, and moves with the valence-band top from r²SCAN to HSE06. In our tests holes that spread this far over their neighbours came out 0.2 to 0.3 eV too deep in a cell of the usual size. It isn't known whether the defect can turn positive.", "At a charge of −2, it has 4 P at 2.50 Å, where Sn had 4 P at 2.52 Å. At a charge of −1 the defect has the localised hole. 42% of its orbital is on one P, with 22% in all on three more P nearby. The first P's bond to Si, of 2.20 Å, lengthens by 0.03 Å, and its 3 bonds to Mg, of 2.49 to 2.52 Å, lengthen by between 0.04 and 0.16 Å.", "These energies put the crystal 4 meV per atom above its competing phases of other formulas, which is within the functional's error, so it is taken as level with them, which narrows the chemical potentials' range or fixes them.", "The following capture's numbers are only for information, and aren't settled, since the carrier is loosely trapped, and in GaN such a one's emission came out 0.8 eV too low. At a charge of −1 the defect can capture an electron from the conduction-band bottom, which frees 1.42 eV. The atoms then move, by 1.4 amu^½ Å in mass-weighted distance, and give 0.24 eV to phonons, so the emission peaks at 1.18 eV. Of that relaxation, 0.06 eV is the correction for the cell's size, mostly for the ions' polarisation beyond it. The motion and its forces are only those within the cell. By the forces that set off that motion, the phonons' mean energy is 38 meV, and so the Huang–Rhys factor is 6.3. That makes the band 0.22 eV wide at half its height in the cold, and 0.28 eV at 300 K. The two states' parabolas cross 1.5 eV up, which is the classical barrier to capture without light. Any error in HSE06's gap passes into these energies.", "These further numbers aren't settled. A state at a charge of 0 isn't counted, since this method can't put a further, loosely held hole on the same footing as the trapped first one. If it is counted, then by r²SCAN's own states, at 0, −1 and −2, without the trapped one, (0/−1) lies 0.17 eV above the valence-band top. A carrier in a wide orbital is counted from its band edge there, and moves with it from r²SCAN to HSE06. The energy of so spread a hole depends on the cell. At its one k-point, the perfect crystal's highest filled level lies 0.18 eV below the valence-band top.", "These numbers aren't settled, and are only for information. With the Fermi level at the valence-band top, the formation energy came out at 3.04 eV or less at a charge of 0. A bound isn't a run's energy, but that of the next charge with a weakly bound carrier added.", "With the Fermi level less than 0.33 eV below the conduction-band bottom its energy is below zero, so it would form until it had pushed the Fermi level back."]}, "run_times": {"this_property": ["Our DFT code, r²SCAN single point (8 atoms, 4×4×4 k-mesh): 6 s on 4 vCPUs (AMD EPYC).", "Our DFT code, HSE06 single point with band energies (8 atoms, 4×4×4 k-mesh, bands at 2 k-points): 41 s on 16 vCPUs (AMD EPYC).", "Our DFT code, r²SCAN single point with band energies (8 atoms, 5×5×5 k-mesh, bands at 4 k-points): 9 s on 4 vCPUs (AMD EPYC).", "Our DFT code, r²SCAN DFPT Γ-point phonons, permittivity and Born charges with their ground state (8 atoms, 75 k-points, further k-points of its own for the field's response): 23 s on 16 vCPUs (AMD EPYC).", "pydefect, finite-size charge corrections, 8 runs: 2 to 3 s each on 4 vCPUs (AMD EPYC), summing to 18 s.", "Its runs, timed or not, include those on the perfect crystal, and any on an element, but not those behind its hull of competing phases."]}}